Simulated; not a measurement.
{"step": "Al(CH3)ClF* → Al(CH3)Cl* + F*", "face": "RhAl(110)", "about": "Part of a network of reactions for the thermal atomic layer deposition of RhAl on itself. The slab was cut from the crystal at rev-vdW-DF2's lattice (a = 2.990 Å), and is 6.4 Å thick, with its lowest 50% of atoms held and Al and Rh outermost. In rev-vdW-DF2 it had the lowest surface energy of 8 endings of 5 low-index faces that aren't polar, each in its smallest cell, at chemical potentials midway between those of the film's equilibria with its two neighbouring solids. In rev-vdW-DF2's tests of this slab with Cl, CO and an adatom, a finer k-mesh than the energies' moved an energy of adsorption by up to 0.04 eV (2.3%), a wider cell (where the site was the same) by 0.009 eV (0.5%), and more held layers by 0.06 eV (3.7%), where the percentages are of those energies' mean size.", "method": "Plane-wave PAW DFT in our DFT code. rev-vdW-DF2 made the structures and vibrations, from starts that learned potentials proposed, and r²SCAN+rVV10, optB88-vdW and RPBE are single points on those structures. optB88-vdW is close kin to rev-vdW-DF2, so their agreement shows little, and RPBE has no dispersion, so it binds large fragments too weakly. A star marks what is adsorbed. Each fragment is alone in its cell on a clean face, where a film that grows is crowded and rough. Energies are electronic, with no zero-point energy unless they say so. The slab is Al32Rh32, with its lowest 32 atoms held, in a cell of 1.01 nm² by 25 Å, with a dipole correction. Its k-mesh is 2×2 shifted for structures and 3×3 for energies, which are extrapolated from a Gaussian smearing of 0.2 eV. Each energy had a search for lower electronic states. rev-vdW-DF2's also tested for a magnet, and the other methods have spin only where it found one. Wavenumbers are with the slab held still, so by the reduced mass the stretch of a bond to one of its atoms is too low, by up to about half where that atom is much the lighter. Reactants and products are each at their lowest found, and apart, from runs that aren't among those timed here. Free molecules and solids were relaxed in rev-vdW-DF2 too, in cells and meshes of their own, and each method has one cutoff for them and the slab. Atoms count as bonded within 1.22 times the sum of their covalent radii plus 0.1 Å, and hollows of different stacking aren't told apart.", "search": "The learned potential PET-MAD began 18 scans and 40 guesses with the bonds half made, and refined the lowest, which it also tried at 24 other places. Another learned potential climbed from 32 copies of the lowest tops. DFT tried 3 of the lowest paths, and a lower one may exist. Moves between sites and conformers are taken to be faster than the step. One calculator jumped between all these structures, which is the likely cause of any warning on its trajectory's energy.", "known_errors": ["Against 15 barriers of small molecules on Ru, Rh, Ir and NiAl, derived from measurements (three are those of functionals that match molecular beams, one of them RPBE), the mean absolute error was 0.41 eV (46% of the mean size) in rev-vdW-DF2, 0.50 (55%) in r²SCAN+rVV10, 0.35 (39%) in optB88-vdW and 0.16 (18%) in RPBE. On average rev-vdW-DF2 put the 7 from the gas 0.56 eV (77%) too low, the 5 splittings on the surface 0.29 eV (31%) too low and the 3 recombinations 0.28 eV (22%) too high. In rev-vdW-DF2, 29 differences between them of over 0.2 eV (0.87 on average) were 58% off, and 86% had the right sign. So rev-vdW-DF2 missed our pass mark (0.2 eV and 25%, with differences under 50% off and 85% right in sign). RPBE met it. Trends between faces are barely tested. No measured case had a halogen, a precursor or a large ligand, or was on Mo or a silicide.", "In all 26 whole reactions that were checked against tabulated enthalpies (of metal halides, carbonyls and RuO₄), all four methods put the way from the gaseous precursor to the film too far uphill, by a mean 1.6 to 1.9 eV a molecule (47% to 57% of the mean size). Their spread doesn't show this error, and how it's shared among the steps is unknown.", "A random 162 steps were searched again on PET-MAD alone, about three times as hard and from another seed. In rev-vdW-DF2 its top was over 0.1 eV lower (about 14% of a typical barrier) in 24, and that much higher in 11. Only 10 of the lower ones were converged saddles that lead to the products, and those were at most 0.5 eV lower.", "As a test of the program alone, VASP made r²SCAN+rVV10 single points on the same structures for 1099 steps of smaller fragments without spin. Its barriers differed from our DFT code's by a mean 0.004 eV (0.6% of their mean size), and by at most 0.03."], "outcome": "The top is a saddle that was converged on DFT's forces, with a negative curvature along its mode. DFT relaxations from its two sides gave the structures before and after it. Those could stop at 0.05 eV/Å, so either may be a shelf and no true minimum.", "top_above_the_reactants_eV": {"rev-vdW-DF2": 0.77, "r²SCAN+rVV10": 0.87, "optB88-vdW": 0.74, "RPBE": 0.64, "range": "0.23 eV, 30% of their mean size (0.13 eV without RPBE)"}, "top_above_the_free_molecule_eV": {"rev-vdW-DF2": -1.13, "r²SCAN+rVV10": -1.28, "optB88-vdW": -1.19, "RPBE": -0.35, "range": "0.93 eV, 94% of their mean size (0.15 eV without RPBE)", "signs": "agree"}, "reaction_energy_eV": {"rev-vdW-DF2": 0.7, "r²SCAN+rVV10": 0.79, "optB88-vdW": 0.68, "RPBE": 0.54, "range": "0.25 eV, 37% of their mean size (0.11 eV without RPBE)", "signs": "agree"}, "rates": {"about": "By transition-state theory, at kT/h over the highest in free energy of the top and the two sides, with no tunnelling, diffusion or count of equivalent paths. Where two fragments meet, a constant is per site, and is to be multiplied by both coverages. The adsorbate's atoms vibrate harmonically on a rigid slab, with imaginary modes and those under 50 cm⁻¹ raised to that, which understates the entropy of what is loosely bound.", "°C": [200, 300, 400], "forward": {"rev-vdW-DF2_zero_point_change_to_the_top_eV": -0.03, "rev-vdW-DF2_prefactor_over_the_top_at_300_°C_per_s": "1.9e+13", "log10_rate_constant_per_s": {"rev-vdW-DF2": [5.4, 6.8, 7.8], "r²SCAN+rVV10": [4.2, 5.8, 7.0], "optB88-vdW": [5.7, 7.0, 8.0], "RPBE": [6.7, 7.9, 8.7], "range": [2.5, 2.1, 1.7], "range_without_RPBE": [1.5, 1.2, 1.0]}}, "backward": {"rev-vdW-DF2_zero_point_change_to_the_top_eV": 0.0, "rev-vdW-DF2_prefactor_over_the_top_at_300_°C_per_s": "1.4e+12", "log10_rate_constant_per_s": {"rev-vdW-DF2": [11.4, 11.5, 11.6], "r²SCAN+rVV10": [11.3, 11.5, 11.6], "optB88-vdW": [11.6, 11.7, 11.7], "RPBE": [11.1, 11.3, 11.4], "range": [0.5, 0.4, 0.3], "range_without_RPBE": [0.3, 0.2, 0.1]}}, "from_the_gas": {"about": "Of an ideal gas that is trapped at every collision, and then either leaves or takes this step, on 15 sites a nm².", "collisions_per_site_and_s_at_10_Pa": [8200.0, 7500.0, 6900.0], "log10_chance_per_collision": {"rev-vdW-DF2": [0.0, 0.0, 0.0], "r²SCAN+rVV10": [0.0, 0.0, 0.0], "optB88-vdW": [0.0, 0.0, 0.0], "RPBE": [-1.2, -1.7, -2.0], "range": [1.2, 1.7, 2.0], "range_without_RPBE": [0.0, 0.0, 0.0]}}}, "in_rev-vdW-DF2": {"apart": {"Al(CH3)ClF*": "Al to 1 Al and 1 Rh; Cl to 1 Rh; F to 1 Al", "Al(CH3)Cl*": "Al to 2 Al and 2 Rh; Cl to 1 Al", "F*": "F to 1 Al"}, "along_the_path": {"before": {"eV_against_the_top_on_the_structures_mesh": -0.62, "parting_Al1–F7_Å": 1.84, "bonded": "Al to 2 Al and 1 Rh; Cl to 1 Al; F to 1 Al"}, "top": {"eV_against_the_top_on_the_structures_mesh": 0.0, "parting_Al1–F7_Å": 3.12, "bonded": "Al to 1 Al and 2 Rh; Cl to 1 Al; F to 1 Al"}, "after": {"eV_against_the_top_on_the_structures_mesh": -0.09, "parting_Al1–F7_Å": 4.2, "bonded": "Al to 2 Al and 2 Rh; Cl to 1 Al; F to 1 Al"}}, "at_the_top": {"bonds_to_the_slab_Å": {"Al1–Rh(s)": [2.41, 3.08], "Al1–Al(s)": [2.89], "Cl6–Al(s)": [2.51], "F7–Al(s)": [1.71]}, "own_bonds_Å": {"Al1–C2": 1.95, "C2–H3": 1.1, "C2–H4": 1.1, "C2–H5": 1.1, "Al1–Cl6": 2.28}, "bader_charge_e": -0.4, "bader_charges_e": {"Al1": 2.0, "C2": -0.73, "H3": 0.01, "H4": 0.02, "H5": 0.02, "Cl6": -0.83, "F7": -0.89}, "work_function_eV": {"clean": 5.05, "with_it": 5.24}, "d_band_centre_of_the_bonded_atoms_when_clean_eV": -1.61, "largest_move_of_a_slab_atom_Å": 0.34, "wavenumbers_cm-1": "71i 55 63 67 80 99 116 132 151 241 343 531 616 642 669 1169 1392 1395 2934 3010 3020", "structure_Å": "Al1 0.00 0.00 2.08; C2 -0.88 0.49 3.75; H3 -1.89 0.89 3.57; H4 -0.29 1.24 4.30; H5 -0.97 -0.40 4.39; Cl6 2.16 -0.53 2.56; F7 0.28 -3.11 2.04; Al(s) 1.99 -0.60 0.06; Rh(s) 1.06 1.84 -0.16; Rh(s) -0.63 -0.55 -0.18; Al(s) 0.18 -2.98 0.34"}}, "notes": ["No barrier was sought between the gas and its adsorbed state."], "run_times": ["a search for a fragment's poses with the learned potential PET-MAD (71 atoms): 351 s on 16 vCPUs (AMD EPYC).", "a search for a step's saddles with the learned potential PET-MAD (71 atoms): 2,697 s on 16 vCPUs (Intel Xeon).", "rev-vdW-DF2 search for a saddle and its ends in our DFT code, with the learned potential PET-MAD choosing the steps, 2 runs (71 atoms): 269 to 390 s each on 16 vCPUs (AMD EPYC).", "rev-vdW-DF2 relaxation of a slab in our DFT code (64 atoms): 21 s on 16 vCPUs (AMD EPYC).", "rev-vdW-DF2 single point on a slab in our DFT code, with a search for lower electronic states, 3 runs (64 to 71 atoms): 12 to 397 s each on 16 vCPUs (AMD EPYC, Intel Xeon).", "r²SCAN+rVV10 single point on a slab in our DFT code, with a search for lower electronic states, 2 runs (64 to 71 atoms): 72 to 115 s each on 16 vCPUs (AMD EPYC).", "optB88-vdW single point on a slab in our DFT code, with a search for lower electronic states, 2 runs (64 to 71 atoms): 21 to 36 s each on 16 vCPUs (AMD EPYC).", "RPBE single point on a slab in our DFT code, with a search for lower electronic states, 2 runs (64 to 71 atoms): 18 to 29 s each on 16 vCPUs (AMD EPYC).", "searches for saddles and their ends with a learned potential, and not DFT (71 atoms): 25 s on one shared H100.", "rev-vdW-DF2 force constants of an adsorbate by finite differences in our DFT code, 2 runs (71 atoms): 205 to 270 s each on 16 vCPUs (AMD EPYC)."]}